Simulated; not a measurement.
{"formula": "FePS", "space_group": "P2_1/c", "property": "point defect", "of": {"defect": "S vacancy"}, "method": {"name": "DD-RSH-CAM supercell at one k-point, with the atoms held where r²SCAN left them after a search in PBEsol, and corrected for its size", "program": "VASP 6.6.1, with our DFT code for the band gap and the permittivities, and pydefect 0.10.1 for the correction", "known_error": "Seven anion vacancies' levels were 0.2 eV from measured ones on average."}, "notes": ["Charges from +2 to −2 were calculated, in a supercell of 72 atoms whose images lie 10.5 Å apart. There, at one mean-value k-point, away from Γ, VASP relaxed 13 defect structures with PBEsol, and then, with r²SCAN, the best at each charge that the defect held. A relaxation stops, often at its first step in the second functional, once it is predicted to gain under 4 meV more in the first or 8 meV in the second, and that gain is counted. One that runs out of steps may have up to 50 meV left. The size correction (after Kumagai and Oba) uses a static permittivity of 27 to 31 by axis."], "caution": "Some of these results are doubtful; see the notes after them.", "structure": {"cell": {"a": 5.5, "b": 5.489, "c": 5.544, "beta": 111.11}, "sites": [["Fe", "4e", 0.2235, 0.0008, 0.2075], ["P", "4e", 0.3524, 0.6264, 0.1266], ["S", "4e", 0.1596, 0.1255, 0.8162]], "relaxed_in": "r²SCAN", "starting_structure": "a calculated one from the Materials Project"}, "values": {"host_band_gap_eV": 0.67}, "ground_state": {"method": "r²SCAN", "program": "our DFT code", "energy_above_hull_meV_per_atom": 37, "magnetic_order": "none"}, "notes_on_the_results": {"notes": ["VASP then ran DD-RSH-CAM on five of the defect's structures and on the perfect cell, with the atoms held. Those are the states that were stable in r²SCAN or might become so, and the hybrid hasn't tested any other charge. The valence-band top is the perfect cell's highest level, moved by r²SCAN's step from its k-point to the true top, and the gap of 0.7 eV is DD-RSH-CAM's by our DFT code. DD-RSH-CAM's share of exact exchange falls from 100% at short range to 5% at long range, which is the inverse of the crystal's electronic permittivity, and is half way between at 0.3 Å. Where a band edge is made of d levels whose shell isn't full, DD-RSH-CAM's gap can be far too wide: by 1 to 3 eV in the monoxides from MnO to NiO (Liu et al., 2020, J. Phys.: Condens. Matter 32, 015502). In our tests it is 0.7 eV too wide in TiO₂, whose shell is empty, and in LiCoO₂, whose cobalt has no moment, it is 6.5 eV where HSE06 gives 4.2.", "In a hybrid, at least one of this crystal's defects came out stable throughout the gap with its spin spread over many atoms. So the host's own atoms probably take moments in any cell that has spin, which then lies far too low beside those that were run without it. No charge or level here is settled.", "As the Fermi level rises through the gap, the defect's charge seems to go from +2 to −2. (+2/−2) isn't settled, and came out 0.44 eV above the valence-band top and 0.23 eV below the conduction-band bottom. It takes more than one electron at once (negative U), and there the charge +1 lies 0.10 eV higher by a hydrogen-like estimate, 0 lies 0.29 eV higher by a hydrogen-like estimate and −1 lies 0.34 eV higher by a hydrogen-like estimate.", "Counting from the valence-band top, the study from r²SCAN's energies, in HSE06's gap of 1.2 eV, has (+1/0) at 0.96 eV; (0/−1) at 0.99 eV. That puts (+1/0) 0.23 eV and (0/−1) 0.21 eV below HSE06's conduction-band bottom.", "At a charge of −2, its 3 nearest Fe (at first 2.19 Å away) move about 0.1 Å outwards, and its nearest P (at first 2.22 Å away) moves about 0.3 Å inwards. At a charge of +2, its 3 nearest Fe (at first 2.19 Å away) move about 0.1 Å outwards, and its nearest P (at first 2.22 Å away) moves about 0.25 Å outwards.", "In DD-RSH-CAM some of the charge is in a band at a charge of +1, 0 and −1, so those are left out.", "At a charge of +2, DD-RSH-CAM leaves a force of 1.5 eV/Å, net of any in the perfect cell, on an atom, so that state might gain up to some tenths of an eV by relaxing.", "This method has missed carriers that trap themselves on low-spin Co in its oxides, so it may miss one on Fe here, and a level near a band edge may in truth be deeper. That near the conduction-band bottom, and at so high a charge, (+2/−2) may not lie in the gap at all, given the error of the correction for the cell's size.", "These further numbers aren't settled. A state at a charge of +1 isn't counted, since some of the charge is in a band. If it is counted, then by DD-RSH-CAM's own states, at +2, +1, 0, −1 and −2, the charge is +1 throughout the gap. The energy of so spread an electron depends on the cell. At its one k-point, the perfect crystal's lowest empty level lies 0.33 eV above the conduction-band bottom, and the electron gains up to 0.10 eV by exchange with itself.", "In r²SCAN another spin lay about as low at a charge of 0. The hybrid wasn't run with that spin, so such a charge may be more stable than it seems here.", "The remaining notes are on the crystal's structure and ground state.", "The crystal lies 37 meV per atom above another structure of this formula, one from our own calculations in space group P2_1/c too but with its atoms arranged differently.", "At its size, the gap in r²SCAN is typically 20 to 40% too narrow, by our tests, and can be under half the real one."]}, "run_times": {"this_property": ["Our DFT code, r²SCAN DFPT permittivity and Born charges with their ground state (12 atoms, 150 k-points, further k-points of its own for the field's response): 20 s on 16 vCPUs (AMD EPYC).", "Our DFT code, RPA@r²SCAN dielectric matrix at one q-point with its ground state (12 atoms, 4 k-points, 651 empty bands, 150 eV screening cutoff): 10 s on 16 vCPUs (AMD EPYC).", "Our DFT code, DD-RSH-CAM single point, 2 runs (12 atoms, 96 k-points): 83 to 84 s each on 16 vCPUs (AMD EPYC).", "Our DFT code, DD-RSH-CAM's screened stand-in single point with band energies (12 atoms, 96 k-points, bands at 4 k-points): 1.9 min on 16 vCPUs (AMD EPYC).", "Our DFT code, r²SCAN single point (12 atoms, 72 k-points): 7 s on 4 vCPUs (AMD EPYC).", "Our DFT code, HSE06 single point with band energies (12 atoms, 96 k-points, bands at 4 k-points): 2.2 min on 16 vCPUs (AMD EPYC).", "Our DFT code, r²SCAN single point with band energies (12 atoms, 144 k-points, bands at 4 k-points): 12 s on 4 vCPUs (AMD EPYC).", "Our DFT code, r²SCAN DFPT Γ-point phonons, permittivity and Born charges with their ground state (12 atoms, 150 k-points, further k-points of its own for the field's response): 37 s on 16 vCPUs (AMD EPYC).", "pydefect, finite-size charge corrections, 18 runs: 2 to 3 s each on 4 vCPUs (AMD EPYC), summing to 42 s.", "Its runs, timed or not, include those on the perfect crystal, and the semilocal search for the defect's structures."]}}